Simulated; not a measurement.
{"property": "XPS core-level shifts at a defect", "host": "SiGe, ordered as zinc blende (the real alloy is random)", "formula": "SiGe", "space_group": "F-43m", "defect": "P on a site of Si next to an interstitial H", "symbol": "P_Si–H_i(0)", "charge": 0, "series": ["Core-level shifts of P in SiGe, ordered as zinc blende (the real alloy is random)", "Core-level shifts of the host's atoms around a guest on a site of Si next to an interstitial H in SiGe, ordered as zinc blende (the real alloy is random)"], "method": "Every value is calculated by DFT, and not measured, in the plane-wave PAW program VASP 6.6.1. The cell has 216 sites, on a lattice from r²SCAN in our DFT code, with one mean-value k-point, a cutoff of 410 eV, a finer grid for the density than usual and the PAW files Ge_GW, H, P_GW and Si_GW. The Ge that gets a hole has Ge_d_GW instead, whose d shell is in the valence, both with the hole and without, but not in the relaxation or the table of atoms. The start is the lowest state of this charge in an earlier search of many sites, shapes and spins, in r²SCAN and HSE06. Its relaxation is in the meta-GGA r²SCAN, as a closed shell. That state's bonds, charges and core levels are used to choose at most three atoms, within 5.5 Å of the defect. On that structure, r²SCAN, the screened hybrid HSE06 and the GGA PBEsol give each one's binding energy as the difference of two total energies (ΔSCF), without and with a whole core hole. Its electron leaves the cell, the valence electrons relax, and the atoms and the other core electrons are held. The hole has no spin, and there is no spin–orbit coupling. Such an energy holds a constant of the PAW file, so only its shift is given, from a reference in the same supercell. Our own code aligns each cell with the perfect one by its far atoms' core levels, and takes out the potential of a charged defect's images, as Kumagai and Oba's point charges (Phys. Rev. B 89, 195205) in the crystal's calculated static permittivity. Bader charges are from critic2, with the smooth valence density summed in the whole density's basins, so they can differ from all-electron ones. The warm-ups start from neutral atoms' density, which in a charged cell draws a harmless warning from VASP's mixer (BRMIX).", "definitions": "A positive shift is to a higher binding energy. It's that between two peaks of one sample, with one Fermi level, in the limit of few defects. A defect that moves the Fermi level also moves all the peaks together, which isn't counted. A charged defect's own potential is counted, with no screening by free carriers or by a nearby defect of the other sign. The initial-state part is from the Kohn–Sham core level in the ground state, and the screening part is the rest, which is negative where the electrons screen the hole better than at the reference. The final state is the one that an SCF with a closed shell reached, and there are no satellites, widths or intensities. Few atoms lie beside a dilute defect, so a shift doesn't show that its peak could be seen. A small v is a vacancy.", "lab_check": "This method missed its lab check, whose mark was a mean miss of 25%. On 36 shifts of a host's atom with one or two known bonds changed, r²SCAN's mean miss was 0.63 eV, or 56% of the measured shifts' mean size (59% in HSE06 and 52% in PBEsol). Of the 34 that were measured at 0.3 eV or more, it gave 33 the right sign and 1 almost no shift, but it gave the smaller shift of Si–H in silicon the wrong sign. All are lines of O, C, Si, Ge or As, so no metal's line was checked, and none was measured at a lone defect in a bulk crystal. They are of the same bond at a surface, at an interface or in a film, where its strain, screening and charge differ. Our shift was too large in 13 of the 14 where our defect was charged (mostly O–H), and too small in 15 of the 22 where it was neutral. On 6 shifts between two forms of a guest, mostly in heavily doped or implanted samples, r²SCAN's mean miss was 2.55 eV (89%), with every sign right. Most of that miss is from two shifts in SiO₂ between forms of opposite charge, which it made about 2.5 times too large.", "known_error": "In our tests in r²SCAN, a cell about twice as large moved 35 shifts at 16 charged defects by a mean 0.02 eV (1.5% of their mean size) and at most 0.08, and 12 shifts at 6 neutral ones by a mean 0.04 eV (6%) and at most 0.15, at a deep defect in silicon. A cutoff of 600 eV with harder PAW files for the light elements moved 20 shifts by a mean 0.01 eV (0.7%). Like atoms' core levels in the perfect cells differ by up to 0.04 eV, and mostly by under 0.01, so a shift of under 0.1 eV means little. Searching 61 defects again, with three times the random moves, found a lower state at 7 of their 183 stable charges (4%).", "notes": ["H has no core level.", "With one k-point, atoms that should be alike beside a deep defect in silicon can differ in their places and shifts, and the most shifted of them is the one given. This host's narrow gap probably gives it the same error.", "In our tests on a few gas molecules, the frozen core of this PAW file for P made P 2p shifts about 8% larger than all-electron ΔSCF's in PySCF."], "lines": [{"line": "P 2p", "atom": "P1", "which": "the defect's own P", "neighbours_in_r²SCAN": "1 H at 1.49 Å and 4 Ge at 2.38 to 2.73 Å", "against": "the line of P_Ge(+1) in the same crystal", "shift_eV": {"r²SCAN": -0.55, "HSE06": -0.53, "PBEsol": -0.52}, "agreement_between_methods": "The three methods agree on the sign. They span 0.03 eV, or 6% of their mean size.", "parts_in_r²SCAN_eV": {"initial_state": -0.53, "screening": -0.02}, "alignment_and_images_included_in_r²SCAN_eV": -0.19, "reference_sites_in_r²SCAN": [{"neighbours": "4 Si at 2.36 Å"}]}, {"line": "Ge 2p", "atom": "Ge5", "which": "the Ge whose bonds the defect changes most, or one of several such, which is on or near a site of its own, 2.4 Å from the nearest part of the defect", "neighbours_in_r²SCAN": "1 P at 2.38 Å and 3 Si at 2.40 Å", "against": "the line of Ge in the perfect crystal", "shift_eV": {"r²SCAN": 0.22, "HSE06": 0.24, "PBEsol": 0.2}, "agreement_between_methods": "The three methods agree on the sign. They span 0.04 eV, or 18% of their mean size.", "parts_in_r²SCAN_eV": {"initial_state": 0.26, "screening": -0.04}, "alignment_and_images_included_in_r²SCAN_eV": 0.0, "reference_sites_in_r²SCAN": [{"neighbours": "4 Si at 2.40 Å", "Bader_charge_e": -0.35}]}, {"line": "Ge 2p", "atom": "Ge9", "which": "of the Ge at and around the defect, the one with the largest initial-state shift, which is on or near a site of its own, 2.7 Å from the nearest part of the defect", "neighbours_in_r²SCAN": "3 Si at 2.42 Å and 1 P at 2.73 Å", "against": "the line of Ge in the perfect crystal", "shift_eV": {"r²SCAN": -0.57, "HSE06": -0.59, "PBEsol": -0.5}, "agreement_between_methods": "The three methods agree on the sign. They span 0.09 eV, or 16% of their mean size.", "parts_in_r²SCAN_eV": {"initial_state": -0.45, "screening": -0.12}, "alignment_and_images_included_in_r²SCAN_eV": 0.0, "reference_sites_in_r²SCAN": [{"neighbours": "4 Si at 2.40 Å", "Bader_charge_e": -0.35}]}], "structure_in_r²SCAN": {"shape": "One P lies 0.54 Å from a 4-fold site of Si, with 1 H at 1.49 Å and 4 Ge at 2.38 to 2.73 Å. One H lies between the sites, with 1 P at 1.49 Å, 3 Si at 2.59 Å and 6 Ge at 2.65 to 3.01 Å. Those two atoms are 1.49 Å apart.", "largest_force_eV_per_Å": 0.03, "triplet_above_the_closed_shell_at_this_structure_and_k_point_eV": 1.11, "references": {"P_Ge(+1)": "One P lies on a 4-fold site of Ge, with 4 Si at 2.36 Å."}, "primitive_cell_Å": ["2.7734 -2.7734 0.0000", "-2.7734 0.0000 -2.7734", "2.7734 2.7734 0.0000"], "supercell_matrix": [[3, 6, 3], [3, 0, 3], [3, 0, -3]], "nearest_image_Å": 16.6}, "run_times": ["r²SCAN relaxation in VASP, with core levels and a triplet's single point, 2 runs (216 to 217 atoms): 1,611 to 2,130 s each on 16 vCPUs (AMD EPYC).", "r²SCAN relaxation of the perfect cell in VASP, with core levels (216 atoms): 697 s on 16 vCPUs (AMD EPYC).", "r²SCAN single point in VASP, and its Bader charges in critic2, 3 runs (216 to 217 atoms): 638 to 859 s each on 16 vCPUs (AMD EPYC).", "r²SCAN single points without a core hole and with each, in VASP, from a semilocal warm-up, 5 runs (216 to 217 atoms): 797 to 3,348 s each on 16 vCPUs (AMD EPYC, Intel Xeon).", "HSE06 single point without a core hole, in VASP, from a semilocal warm-up, 6 runs (216 to 217 atoms): 1,355 to 2,724 s each on 16 vCPUs (AMD EPYC, Intel Xeon).", "HSE06 single point with a core hole, in VASP, from a semilocal warm-up, 5 runs (216 to 217 atoms): 1,375 to 1,927 s each on 16 vCPUs (AMD EPYC).", "PBEsol single points without a core hole and with each, in VASP, from a semilocal warm-up, 5 runs (216 to 217 atoms): 280 to 987 s each on 16 vCPUs (AMD EPYC, Intel Xeon).", "PBEsol single point without a core hole, in VASP, from a semilocal warm-up (216 atoms): 227 s on 16 vCPUs (Intel Xeon)."]}